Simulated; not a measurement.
{"title": "On bare rutile SnO₂(110), SiF₄ converts the oxide: one Sn atom leaves with F ligands, and the rest of the reagent stays", "sort": "conversion", "process": "A model of a step in thermal atomic layer etching. Materials and reagents are varied systematically, so this pair needn't be a known or workable etch.", "surface": "bare rutile SnO₂(110). The reacting atom is one of the top Sn atoms, chosen for its low coordination. It starts with 5 O as neighbours.", "notation": "Each energy is that of its equation's right side less the left, so it's negative where energy is released. What isn't in square brackets is a gas.", "series": [{"series": "On oxides, SiF₄ converts the oxide: a metal atom leaves with F ligands, and the rest of the reagent stays", "what_changes": "the surface", "here": "bare rutile SnO₂(110)"}, {"series": "On the (110) face of a rutile dioxide, SiF₄ converts the oxide: a metal atom leaves with F ligands, and the rest of the reagent stays", "what_changes": "the compound", "here": "SnO₂"}, {"series": "On bare rutile SnO₂(110), a reagent converts the oxide: one Sn atom leaves with F ligands, and the rest of the reagent stays", "what_changes": "the reagent", "here": "SiF₄"}], "method": {"slab": "The slab was cut from the bulk crystal, with 4 trilayers, of which the lowest 2 are held. Its back is bare and relaxed. For this record DFT relaxed all but the 72 held atoms of the slab's 144 (Sn₄₈O₉₆), in a periodic cell of 11.71 by 11.71 Å at 70° (1.29 nm²) that is 32.5 Å high.", "dft": "Plane-wave PAW DFT in our DFT code, with a cutoff of 570 eV (around which the plane waves fade out), the Γ point alone, Gaussian smearing of 0.02 eV and a dipole correction. Each gas is one molecule in a box, at the same cutoff. Structures were converged on r²SCAN+rVV10's own forces, to 0.03 eV/Å unless a doubt says otherwise, by our optimiser, in which a learned potential only chooses the next point. Each energy is then a single point with a search for lower electronic states, magnetic ones included. The values in HSE06-D3(BJ), rev-vdW-DF2, RPBE and ωB97M-V are such single points on r²SCAN+rVV10's structures, and not those methods' own minima or saddles. RPBE has no dispersion term, so can put a state that dispersion binds, as it does a large adsorbed molecule, far too high.", "search": "Each changed surface was searched with the potential PET-MAD-S 1.6, learned from r²SCAN without spin, with D3(BJ) added, in 432 relaxations from random starts, short hot dynamics, ligands placed anew and hops of anions. Only forms in which every ligand is whole and bonded to some metal atom or the new centre, and no other metal atom has moved by over 1.6 Å, were counted. Those counts include a deeper search, from new starts and with more moves of anions, for the surface with 1 Si in place of its Sn atom. Molecules' shapes and spins were searched with the learned potential OrbMol-v2. DFT relaxed the lowest one or few of each, and its own lowest is given. A lower form may exist."}, "known_errors": ["This sort of step hasn't been checked against measurements on surfaces.", "A search with twice the effort and another seed led DFT to a form of one of the changed surfaces over 0.1 eV lower in 11 of 46 repeated cases (by up to 1.33 eV). Those repeats were made without any deeper search. On halides, slabs with 1.5 to 2.1 times the atoms changed 12 cases' energies by 0.076 eV on average (2.1% of their mean size), and by at most 0.22. VASP, on the same structures and where it found the same total moments, changed 26 cases' energies by 0.035 eV on average (1.3% of their mean size), and by at most 0.18. A finer k-mesh changed 24 cases' energies by 0.007 eV on average (0.2% of their mean size), and by at most 0.08.", "With two or more ligands on the atom, one search alone can miss a far lower form. ", "Molecules and crystals passed our check of the changes between like cases, against measured or tabulated enthalpies, which include the vibrations that these energies lack. r²SCAN+rVV10's mean errors, with their shares of the enthalpies' mean size, were 0.17 eV (5%) for 19 sublimations of halides, 0.10 eV (9%) for 13 gaseous dimers and adducts, 0.31 eV (33%) for 9 gas reactions that each exchange two to four F for Cl (half of it from InF₃ alone) and 0.33 eV (35%) for 4 reactions that form gaseous acetylacetonates. In the first two groups its values mostly lie above the enthalpies. On r²SCAN+rVV10's structures the four shares were 4, 8, 50 and 52% in HSE06-D3(BJ); 11, 10, 39 and 46% in rev-vdW-DF2; 43, 42, 41 and 53% in RPBE; 4, 5, 35 and 24% in ωB97M-V.", "Energies are electronic ones, extrapolated to no smearing, with no zero-point, thermal or entropy terms and no spin–orbit coupling. They hold for this slab and coverage, and the slab's size wasn't varied for this case.", "These are differences between minima. No barrier was calculated, nor any decomposition of the ligands, and each gas is the one written molecule, though some would condense or form larger ones.", "A conversion counts from the free reagent and the bare surface, so it includes the binding of all that stays. The merely adsorbed reagent may lie far lower, so a negative value doesn't show that the oxide is etched."], "doubts": ["Binding on this face changes with the number of layers. On the bare slab, split water is bound about 0.1 eV (6%) more weakly than with five or six."], "values": [{"quantity": "energy of the conversion", "definition": "[the starting surface] + SiF₄ → [the surface with 1 Si in place of its Sn atom] + SnF₄", "eV": {"r²SCAN+rVV10": 3.26, "HSE06-D3(BJ)": 3.34, "rev-vdW-DF2": 2.59, "RPBE": 2.13, "ωB97M-V": 3.29}, "agreement": "The 4 methods with dispersion agree on the sign, and span 0.75 eV, or 23% of r²SCAN+rVV10's value. RPBE, without dispersion, has the same sign as r²SCAN+rVV10."}], "states": {"about": "All of these are r²SCAN+rVV10's, unless a key names another method. An atom's number is its place in the cell, and a bonded neighbour is any atom within about 1.3 times the sum of the covalent radii. A slab's gap and edges are those of the whole thin slab at its k-points, surface states and underside included, so they aren't the material's own. Where a molecule has no bound empty level, its LUMO is a state of its box. The dipole is the whole cell's, and is positive where its positive end is on top. Numbers differ from state to state. Positions are those of the reacting atom, its ligands and their bonded neighbours, or of the atoms around a vacancy, with the vacuum along +z.", "each": [{"state": "the starting surface", "formula": "Sn₄₈O₉₆", "bonded_neighbours_Å": {"Sn116": "O104 1.98, O127 2.05, O128 2.05, O134 2.05, O133 2.05"}, "bonds_that_tie_it_to_the_surface_Å": {"Sn116": [1.98, 2.05, 2.05, 2.05, 2.05]}, "bader_charges_e": {"Sn116": 2.53}, "gap_eV": {"r²SCAN+rVV10": 1.44, "HSE06-D3(BJ)": 2.43}, "band_edges_from_the_vacuum_eV": {"r²SCAN+rVV10": {"highest_filled": -7.84, "lowest_empty": -6.4}, "HSE06-D3(BJ)": {"highest_filled": -8.65, "lowest_empty": -6.22}}, "dipole_e_Å": -0.02, "positions_Å": "O104 12.41 4.58 15.33; Sn116 12.40 4.58 17.31; O127 10.38 4.69 17.60; O128 13.00 6.52 17.60; O133 11.81 2.64 17.60; O134 14.43 4.48 17.60"}, {"state": "SiF₄", "formula": "SiF₄", "bonded_neighbours_Å": {"Si1": "F4 1.56, F5 1.56, F2 1.56, F3 1.56"}, "bader_charges_e": {"Si1": 3.4, "F5": -0.85}}, {"state": "the surface with 1 Si in place of its Sn atom", "formula": "Sn₄₇SiO₉₆", "bonded_neighbours_Å": {"Si144": "O104 1.68, O127 1.81, O126 1.81, O132 1.81, O133 1.81"}, "bonds_that_tie_it_to_the_surface_Å": {"Si144": [1.68, 1.81, 1.81, 1.81, 1.81]}, "bader_charges_e": {"Si144": 3.28}, "gap_eV": {"r²SCAN+rVV10": 1.27, "HSE06-D3(BJ)": 2.27}, "band_edges_from_the_vacuum_eV": {"r²SCAN+rVV10": {"highest_filled": -7.77, "lowest_empty": -6.5}, "HSE06-D3(BJ)": {"highest_filled": -8.59, "lowest_empty": -6.32}}, "dipole_e_Å": -0.08, "positions_Å": "O104 12.40 4.58 15.43; O126 10.64 4.77 17.46; O127 12.83 6.30 17.46; O132 11.98 2.86 17.46; O133 14.17 4.39 17.46; Si144 12.40 4.58 17.11"}, {"state": "SnF₄", "formula": "SnF₄", "bonded_neighbours_Å": {"Sn1": "F5 1.88, F4 1.88, F2 1.88, F3 1.88"}, "bader_charges_e": {"Sn1": 2.72, "F2": -0.68, "F3": -0.68, "F4": -0.68, "F5": -0.68}, "homo_lumo_gap_eV": {"r²SCAN+rVV10": 6.39, "HSE06-D3(BJ)": 7.95}, "positions_Å": "Sn1 8.10 8.09 7.92; F2 9.22 9.13 6.82; F3 6.78 7.26 6.86; F4 7.26 9.20 9.19; F5 9.11 6.78 8.81"}]}, "run_times": ["r²SCAN+rVV10 relaxation in our DFT code, with the learned potential PET-MAD choosing the steps, 2 runs (144 atoms): 53 to 77 s each on 16 vCPUs (AMD EPYC).", "r²SCAN+rVV10 single point in our DFT code, with a search for lower electronic states, 2 runs (144 atoms): 75 to 297 s each on 16 vCPUs (AMD EPYC, Intel Xeon).", "search for low forms with the learned potential PET-MAD and D3(BJ), 4 runs (144 to 147 atoms): 1,792 to 4,289 s each on 16 vCPUs (AMD EPYC, Intel Xeon).", "search for low forms with the learned potential PET-MAD and D3(BJ) (144 atoms): 1,638 s on 32 vCPUs (Intel Xeon).", "rev-vdW-DF2 single point in our DFT code, with a search for lower electronic states, 2 runs (144 atoms): 55 to 144 s each on 16 vCPUs (AMD EPYC, Intel Xeon).", "RPBE single point in our DFT code, with a search for lower electronic states, 2 runs (144 atoms): 53 to 75 s each on 16 vCPUs (AMD EPYC, Intel Xeon).", "HSE06-D3(BJ) single point in our DFT code, with a search for lower electronic states (144 atoms): 14 s on one H200.", "ωB97M-V single point in our DFT code, with a search for lower electronic states (144 atoms): 31 s on one H200.", "search for a molecule's low forms with the learned potential OrbMol-v2, 2 runs (5 atoms): 13 to 18 s each on 8 vCPUs (AMD EPYC).", "r²SCAN+rVV10 relaxation of a molecule in our DFT code, with the learned potential OrbMol-v2 choosing the steps, 2 runs (5 atoms): 15 s each on 16 vCPUs (AMD EPYC).", "r²SCAN+rVV10 single point of a molecule in our DFT code, with a search for lower electronic states, 2 runs (5 atoms): 31 to 35 s each on 8 vCPUs (AMD EPYC).", "rev-vdW-DF2 single point of a molecule in our DFT code, with a search for lower electronic states, 2 runs (5 atoms): 20 to 24 s each on 8 vCPUs (AMD EPYC).", "RPBE single point of a molecule in our DFT code, with a search for lower electronic states, 2 runs (5 atoms): 10 s each on 8 vCPUs (AMD EPYC).", "HSE06-D3(BJ) single point of a molecule in our DFT code, with a search for lower electronic states (5 atoms): 26 s on 8 vCPUs (AMD EPYC).", "ωB97M-V single point of a molecule in our DFT code, with a search for lower electronic states (5 atoms): 57 s on 8 vCPUs (AMD EPYC).", "HSE06-D3(BJ) single point in our DFT code, with a search for lower electronic states (144 atoms): 402 s on 16 vCPUs (AMD EPYC).", "ωB97M-V single point in our DFT code, with a search for lower electronic states (144 atoms): 2,540 s on 16 vCPUs (Intel Xeon).", "HSE06-D3(BJ) single point of a molecule in our DFT code, with a search for lower electronic states (5 atoms): 10 s on one H200.", "ωB97M-V single point of a molecule in our DFT code, with a search for lower electronic states (5 atoms): 13 s on one H200."]}